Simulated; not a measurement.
{"formula": "Ag2TeSeS2", "space_group": "Cmc2_1", "property": "refractive index and optical absorption", "method": {"name": "r²SCAN+rVV10 by independent particles, moved to HSE06's gap, without excitons, local fields, phonons or spin–orbit coupling", "program": "dft", "known_error": "In our tests on 54 crystals with direct gaps over 1.2 eV, it missed the refractive index measured below the gap by 3% on average, while Abbe numbers were about a quarter too high, and absorption near the edge was often only half the measured."}, "notes": ["Local fields, which are strong in a molecule or a molecular ion, would lower the index most along its bonds, and can halve the birefringence. If p, d or f levels of Te form a band edge, spin–orbit coupling mixes them, which can brighten a weak or forbidden transition, though not one that parity forbids.", "The onsets share the error of HSE06's gap. In our tests on 80 compounds of Cu or Ag, HSE06 missed the measured gap by 0.35 eV on average, and was usually too narrow.", "Coordinates of k are in the reciprocal axes of the conventional cell.", "The remaining notes are on the crystal's structure and ground state.", "r²SCAN+rVV10 puts Cu's and Ag's filled d levels too high, so such a compound's gap is typically 0.6 to 1.1 eV too narrow, and can close."], "caution": "Some of these results are doubtful; see the notes after them.", "values": {"refractive_index_at_long_wavelengths": 2.8, "electronic_permittivity": 7.84, "refractive_index_at_589_nm": 3.33, "refractive_index_at_589_nm_by_polarisation": {"along a": 3.63, "along b": 3.06, "along c": 3.29}, "birefringence_at_long_wavelengths": 0.313, "birefringence_at_589_nm": 0.567, "abbe_number": null, "onset_of_direct_absorption_at_1_per_μm_eV": 2.33, "onset_above_band_gap_eV": 0.46, "onset_of_direct_absorption_at_10_per_μm_eV": 2.47, "direct_absorption_at_589_nm_per_μm": 0, "efficiency_of_an_ideal_solar_cell_0.5_μm_thick_by_direct_absorption_percent": 12.7}, "structure": {"cell": {"a": 11.237, "b": 8.663, "c": 6.393}, "sites": [["Ag", "8b", 0.1672, 0.1466, 0], ["Te", "4a", 0, 0.28, 0.4544], ["Se", "4a", 0, 0.3242, 0.8464], ["S", "8b", 0.1784, 0.1342, 0.4015]], "relaxed_in": "r²SCAN+rVV10", "starting_structure": "a calculated one from the Alexandria database"}, "ground_state": {"method": "r²SCAN+rVV10", "program": "dft", "energy_above_hull_meV_per_atom": 67, "magnetic_order": "none"}, "notes_on_the_results": {"notes": ["Every transition is moved up by 0.65 eV, which makes the least direct gap 2.20 eV, as in HSE06. The band gap in HSE06 is 1.87 eV, and without phonons nothing is absorbed between the two.", "The transition across r²SCAN+rVV10's least direct gap, at a point near k = (0, 0.33, 0), is forbidden or nearly so: its Kane energy 2|p|²/m is under 0.01 eV. The first transition at that point whose mean Kane energy is 1 eV or more lies 0.33 eV higher.", "The polarisations' onsets lie close together: their spread, from where one reaches 1 per μm to where all do, is 0.07 eV.", "Up to 9 eV, the mean ε₂, smoothed by 0.1 eV, has peaks of 13 at 3.1 eV, 6.6 at 6.1 eV and 6.9 at 7.7 eV.", "The mean index rises by 0.8596 from 656 to 486 nm, for an Abbe number of 2.7, which doesn't count, since the crystal absorbs at or near those wavelengths.", "Sunlight (AM1.5G) offers 17.8 mA/cm² above the band gap of 1.87 eV, of which a film 500 nm thick on a mirror, with no reflection at its front, absorbs 8.9 by direct transitions. With only the radiative loss of a perfect absorber with that gap, a film's efficiency would be 12.7%. With so indirect a gap a real film also absorbs with a phonon's help, as silicon does, and could be far more efficient.", "Spin–orbit coupling, which is left out, narrows the least direct gap by 0.06 eV, and may move the onsets by as much.", "The remaining notes are on the crystal's structure and ground state.", "Another structure of this formula, one from OQMD in space group Cc, lies 63 meV per atom below the crystal."]}, "run_times": {"this_property": ["HSE06 single point with band energies (12 atoms, 75 k-points, bands at 10 k-points): 57 s on 16 vCPUs (Intel Xeon).", "r²SCAN+rVV10 single point with independent-particle optics (12 atoms, 75 k-points, 139 bands, k·p interpolation between the k-points): 99 s on 4 vCPUs (Intel Xeon).", "r²SCAN+rVV10 single point with independent-particle optics (12 atoms, 75 k-points, 1 k-point for the optics, 22 empty bands): 80 s on 4 vCPUs (Intel Xeon).", "Together these used 27 vCPU-minutes."]}}